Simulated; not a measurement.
{"formula": "TlSmW2O8", "space_group": "C2/c", "property": "Bader charges", "method": {"name": "r²SCAN, with Bader's analysis of the density", "program": "our DFT code", "known_error": "In our tests on ten compounds of lanthanides with 4f in the core, our DFT code's charge on the lanthanide was 0.03 to 0.08 e higher than VASP's, and no other element's differed by more."}, "notes": ["Sites are numbered by element in the order of the structure's list, and are given only where an element's atoms differ by 0.05 e or more.", "A Bader charge is not an oxidation state: in a salt it's usually smaller, and in an alloy it also counts how the atoms share the space.", "Our own script averages the atoms' charges, and gives any maximum of the density on a bond between two like atoms of a non-metal or metalloid to those atoms.", "The values leave out spin–orbit coupling.", "The remaining notes are on the crystal's structure and ground state.", "Sm is calculated as trivalent, with its 4f electrons held in the core, so their moment and levels are left out. Its PAW file is pslibrary's, regenerated with an added f projector that was set by agreement with VASP.", "Sm's empty 4f level may really lie below the conduction band, and narrow the gap.", "The gap in r²SCAN is usually too narrow, unless a real 4f level lies inside it.", "The ground state's values with spin–orbit coupling are our DFT code's without it, plus the changes that VASP finds in r²SCAN, since our DFT code can't add it with our PAW files that hold 4f electrons in the core."], "structure": {"cell": {"a": 10.77, "b": 10.604, "c": 7.599, "beta": 130.62}, "sites": [["Tl", "4e", 0, 0.2055, 0.25], ["Sm", "4e", 0, 0.7728, 0.25], ["W", "8f", 0.1944, 0.4991, 0.7334], ["O", "8f", 0.0252, 0.3941, 0.9744], ["O", "8f", 0.1299, 0.0775, 0.6901], ["O", "8f", 0.1885, 0.4285, 0.4402], ["O", "8f", 0.2313, 0.1567, 0.1324]], "relaxed_in": "r²SCAN", "starting_structure": "a measured one from the Crystallography Open Database"}, "values": {"mean_charges_e": {"Tl": 0.85, "Sm": 2.3, "W": 3.07, "O": -1.16}, "charges_of_unlike_sites_e": {"O1": -1.25, "O2": -1.11, "O3": -1.11, "O4": -1.18}, "mean_basin_volumes_Å3": {"Tl": 25.8, "Sm": 14.9, "W": 9.2, "O": 13.2}}, "ground_state": {"method": "r²SCAN", "program": "our DFT code", "energy_above_hull_meV_per_atom": 0, "magnetic_order_without_4f_moments": "none"}, "run_times": {"this_property": ["Our DFT code, r²SCAN single point with Bader charges (24 atoms, 5×5×5 k-mesh): 17 s on 16 vCPUs (AMD EPYC)."]}}